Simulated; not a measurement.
{"formula": "CdS", "space_group": "Fm-3m", "property": "refractive index and optical absorption", "method": {"name": "r²SCAN by independent particles, moved to HSE06's gap, without excitons, local fields, phonons or spin–orbit coupling", "program": "dft", "known_error": "In our tests on 54 crystals with direct gaps over 1.2 eV, it missed the refractive index measured below the gap by 3% on average, while Abbe numbers were about a quarter too high, and absorption near the edge was often only half the measured."}, "notes": ["The onsets share the error of HSE06's gap. In our tests on 150 semiconductors to which it gave 1 to 4 eV, HSE06 missed the measured gap by 0.3 eV on average, and was up to about 1 eV too narrow in ionic ones.", "The remaining notes are on the crystal's structure and ground state.", "A real form can lie above another if it is made at high pressure or temperature. DFT can also misrank two forms, as r²SCAN puts rutile above anatase, and hcp Co above bcc."], "caution": "Some of these results are doubtful; see the notes after them.", "structure": {"cell": {"a": 5.453}, "sites": [["Cd", "4a", 0, 0, 0], ["S", "4b", 0.5, 0.5, 0.5]], "relaxed_in": "r²SCAN", "starting_structure": "a calculated one from the Materials Project"}, "values": {"refractive_index_at_long_wavelengths": 2.72, "electronic_permittivity": 7.4, "refractive_index_at_589_nm": 2.93, "abbe_number": null, "onset_of_direct_absorption_at_1_per_μm_eV": 2.8, "onset_above_band_gap_eV": 1.57, "onset_of_direct_absorption_at_10_per_μm_eV": 3.38, "direct_absorption_at_589_nm_per_μm": 0, "efficiency_of_an_ideal_solar_cell_0.5_μm_thick_by_direct_absorption_percent": 2.4}, "measured": ["Measured on CdS (P63mc): electronic permittivity 5.27 (298 K).", "Measured on CdS (hexagonal, P63mc): electronic permittivity 5.3 (298 K).", "Measured on CdS (P63mc): electronic permittivity 5.24.", "Measured on CdS (P63mc): refractive index 2.6 (at 530 nm).", "Measured on CdS (P63mc): refractive index 2.48 (at 630 nm).", "Measured on CdS (wurtzite, P63mc): refractive index 2.529."], "ground_state": {"method": "r²SCAN", "program": "dft", "energy_above_hull_meV_per_atom": 80, "magnetic_order": "none"}, "notes_on_the_results": {"notes": ["Every transition is moved up by 0.39 eV, which makes the least direct gap 2.78 eV, as in HSE06. The band gap in HSE06 is 1.23 eV, and without phonons nothing is absorbed between the two.", "The transition across r²SCAN's least direct gap, at Γ, is allowed: its Kane energy 2|p|²/m is 14 eV, as a mean over polarisations. That is summed over the 3 transitions within about 0.03 eV of the lowest.", "Up to 10 eV, the mean ε₂, smoothed, has peaks of 20 at 5.3 eV and 6.8 at 9.1 eV.", "The index rises by 0.1993 from 656 to 486 nm, for an Abbe number of 9.7, which doesn't count, since the crystal absorbs at or near those wavelengths.", "Sunlight (AM1.5G) offers 38.4 mA/cm² above the band gap of 1.23 eV, of which a film 500 nm thick on a mirror, with no reflection at its front, absorbs 3.0. With only the radiative loss of a perfect absorber with that gap, a film's efficiency would be 2.4%. That counts only direct absorption. With so indirect a gap a real film also absorbs with a phonon's help, as silicon does, and could be far more efficient.", "The remaining notes are on the crystal's structure and ground state.", "The crystal lies 80 meV per atom above another structure of this formula, a measured one (COD 1011054) in space group P6_3mc.", "At its size, the gap in r²SCAN is typically 20 to 40% too narrow, by our tests, and can be under half the real one."]}, "run_times": {"this_property": ["HSE06 single point with band energies (2 atoms, 7×7×7 k-mesh, bands at 3 k-points): 15 s on 16 vCPUs (AMD EPYC).", "r²SCAN single point with independent-particle optics, 2 runs (2 atoms, 9×9×9 k-mesh): 4 s (1 k-point for the optics, 5 empty bands) and 8 s (9 empty bands) on 4 vCPUs (Intel Xeon).", "Together these used 4.8 vCPU-minutes."]}}